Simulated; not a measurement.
{"formula": "Y5Co2Pt", "space_group": "I4/mcm", "property": "electric field gradients and quadrupole couplings", "method": {"name": "r²SCAN", "program": "dft", "known_error": "These runs use the DFT code's usual PAW data, as the ground state did."}, "notes": ["The gradients are for atoms at rest. Vzz is the tensor's principal value of largest size. A coupling is the size of eQVzz/h, for the isotope's tabulated quadrupole moment Q (Stone, IAEA, INDC(NDS)-0833, 2021). A site's number counts its element's sites in the structure's order.", "Spin–orbit coupling is left out, which can move the gradients at and beside Pt. In our tests it moved some heavy elements' by next to nothing, and Bi's in Bi₂Se₃ by over half.", "We haven't compared a gradient at Pt with measurement, so the known error doesn't cover it.", "The remaining notes are on the crystal's structure and ground state.", "r²SCAN puts the magnetic metals Cr, Fe and Co too low in energy beside many of their compounds, so one that has been made can seem unstable, most of all where that element is among its competing phases.", "r²SCAN can give a metal moments that are too large, or that the real one lacks, and can choose the wrong order."], "caution": "Some of these results are doubtful; see the notes after them.", "values": {"sites": {"Y1": {"Vzz_1e21_V_per_m2": 6.09, "asymmetry": 0.12}, "Y2": {"Vzz_1e21_V_per_m2": 3.39, "asymmetry": 0.23}, "Co": {"Vzz_1e21_V_per_m2": 4.9, "asymmetry": 0.53, "isotope": "59Co", "quadrupole_coupling_size_MHz": 49.7, "highest_NQR_line_MHz": 10.3}, "Pt": {"Vzz_1e21_V_per_m2": -13.7, "asymmetry": 0.92, "Vzz_axis": "along c"}}}, "structure": {"cell": {"a": 7.138, "c": 14.584}, "sites": [["Y", "4c", 0, 0, 0], ["Y", "16l", 0.1773, 0.6773, 0.1424], ["Co", "8h", 0.3919, 0.8919, 0], ["Pt", "4a", 0, 0, 0.25]], "relaxed_in": "r²SCAN", "starting_structure": "a calculated one from the Alexandria database"}, "ground_state": {"method": "r²SCAN", "program": "dft", "energy_above_hull_meV_per_atom": 40, "magnetic_order": "antiferromagnetic", "kind_of_order_is_decided_in_this_method": false}, "notes_on_the_results": {"notes": ["By Löwdin's projections in the DFT code, Pt's d orbitals hold 9.01 electrons, and dxy + dx²−y² − (dxz + dyz)/2 − dz² is +0.02, with z along the axis of Vzz. These counts move charge from anions to cations, so they compare only between sites with like neighbours, and to about 0.03 electron. A positive imbalance makes Vzz more positive, but uneven p orbitals, which aren't counted, often outweigh it.", "The gradient at Pt is what is left of large parts that cancel.", "At Y1, Y2 and Co, a coarser mesh of k-points may change the gradient by up to a quarter, or by 0.04 × 10²¹ V/m² where it is small.", "The gradients are those of the magnetic state, whose order, uneven filling of the orbitals or slight distortion can give a site a gradient or an asymmetry that the structure's symmetry forbids. Where it makes a site's atoms differ, the largest is given. Vzz runs from +2.59 to +3.39 at Y2 and from +1.42 to +4.90 at Co. An NQR line leaves out the hyperfine field of that order, which would split it.", "Where the asymmetry is near 1, Vzz's sign and axis say little.", "The remaining notes are on the crystal's structure and ground state.", "In its magnetic order, a distortion strains the crystal by up to 1.0%, which is averaged out in the structure that is given."]}, "run_times": {"this_property": ["r²SCAN single point with electric field gradients (32 atoms, 144 k-points, spin-polarised): 3.1 min on 16 vCPUs (Intel Xeon).", "r²SCAN single point with electric field gradients on a coarser k-mesh as a check (32 atoms, 72 k-points, spin-polarised): 5.7 min on 16 vCPUs (Intel Xeon).", "r²SCAN single point (32 atoms, 128 k-points, spin-polarised): 4.9 min on 16 vCPUs (AMD EPYC).", "Together these used 3.7 vCPU-hours."]}}